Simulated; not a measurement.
{"formula": "Cs4PbBr6", "space_group": "R-3c", "property": "the electronic and static permittivities, Born charges and optical vibrations at Γ", "method": {"name": "the dielectric response, starting from the crystal as relaxed in HSE06", "program": "our DFT code", "run_in": "HSE06", "by_quantity": ["birefringence: HSE06, of the electrons alone, at long wavelengths; in size", "refractive index: HSE06, of the electrons alone, at long wavelengths"], "in_general": "Perturbation theory gives the electronic permittivity and, except in most magnets, the Born charges. Where it can't take the ground state's functional, another stands in. Harmonic vibrations give the ions' part. Against measurements, r²SCAN's electronic permittivity was typically 5% off (HSE06's 2%), at worst 31% high or 66% low, and the top frequency 3%. Across 120 crystals, r²SCAN's static permittivity was typically 4% off below 20, and 21% above. Our DFT code gives the electrons' response and force constants. A repeat uses VASP. Our own scripts take slopes where runs give only forces or Berry phases, impose symmetry and sum rules, find the modes, and apply Gonze and Lee's formulas.", "caveats": ["Our DFT code calculated the response to a field and the vibrations at Γ by perturbation theory in HSE06, for the relaxed crystal. The force constants come from a coarser k-mesh than usual, and are corrected by the change that r²SCAN shows between the two. The field's k-mesh was a little too coarse. So the response is corrected by two thirds of the change that r²SCAN shows from that mesh to a converged one, since HSE06's electronic permittivity changed by about that share in our tests.", "Those differ slightly, which adds to the error of any difference between the runs, and can by itself fail a check."]}, "structure": {"cell": {"a": 13.979, "c": 17.482}, "sites": [["Cs", "6a", 0, 0, 0.25], ["Cs", "18e", 0.3753, 0, 0.25], ["Pb", "6b", 0, 0, 0], ["Br", "36f", 0.0286, 0.1903, 0.3989]], "relaxed_in": "HSE06", "starting_structure": "a measured one from the Crystallography Open Database"}, "values": {"electronic_permittivity": 2.82, "static_permittivity": 8.8, "refractive_index": 1.681, "birefringence": 0.013, "lowest_optical_vibration_at_Γ_in_cm⁻¹": 20, "highest_vibration_at_Γ_without_the_longitudinal_shift_in_cm⁻¹": 120, "highest_vibration_at_Γ_with_the_longitudinal_shift_in_cm⁻¹": 123}, "notes_on_the_results": {"notes": ["Our DFT code calculated the response to a field and the vibrations at Γ by perturbation theory in HSE06, for the relaxed crystal. The force constants come from a coarser k-mesh than usual, and are corrected by the change that r²SCAN shows between the two. The field's k-mesh was a little too coarse. So the response is corrected by two thirds of the change that r²SCAN shows from that mesh to a converged one, since HSE06's electronic permittivity changed by about that share in our tests. Uncorrected, its mean is 2.81.", "Electronic permittivity ε∞, with the ions held: 2.81 in the plane of a and b and 2.85 along c, with a mean of 2.82. Well below the gap and above the vibrations, the mean gives a refractive index of 1.681, and the birefringence is 0.013, with the higher index for a field along c.", "Born charges in e, as means over directions: Cs1 +1.22 (principal values +0.95, +0.95 and +1.77), Cs2 +1.30 (principal values +1.09, +1.25 and +1.57), Pb +2.99, Br −1.35 (principal values −2.08, −1.02 and −0.96).", "Static permittivity, with the ions free and the cell held: 8.90 in the plane of a and b and 8.70 along c, with a mean of 8.83. Of the 6.01 that the ions add to the mean, 1.12 comes from the vibration at 49 cm⁻¹ (kinetic energy 49% Br and 47% Cs), 1.06 from that at 78 cm⁻¹ (56% Br, 23% Cs and 20% Pb) and 1.06 from that at 85 cm⁻¹ (52% Pb and 41% Br). The lowest vibration that adds 0.1 or more is at 35 cm⁻¹ (83% Cs and 13% Br), and adds 0.27. The polar vibrations' mean frequency, weighted by what each adds and taken over inverse squares, is 55 cm⁻¹.", "Optical vibrations at Γ, without the longitudinal shift, run from 20 to 120 cm⁻¹, and number 63. The lowest one's kinetic energy is 66% Cs and 34% Br, and the highest one's 100% Br. With the field that a long polar wave brings, the highest frequency in any direction is 123 cm⁻¹, and that vibration's kinetic energy is 59% Br, 27% Pb and 14% Cs."]}, "run_times": {"this_calculation": ["Our DFT code, HSE06 DFPT Γ-point phonons with their ground state (22 atoms, 4 k-points): 2.1 min on 32 vCPUs (Intel Xeon).", "Our DFT code, r²SCAN DFPT Γ-point phonons with their ground state, 2 runs (22 atoms): 31 s (4 k-points) and 89 s (3×3×3 k-mesh) on 16 vCPUs.", "Our DFT code, HSE06 single point (22 atoms, 4 k-points): 14 s on 16 vCPUs (Intel Xeon).", "Our DFT code, HSE06 DFPT permittivity and Born charges with their ground state (22 atoms, 4 k-points): 6.2 min on 32 vCPUs (Intel Xeon).", "Our DFT code, r²SCAN DFPT permittivity and Born charges with their ground state (22 atoms, 4 k-points): 58 s on 16 vCPUs (Intel Xeon).", "Our DFT code, r²SCAN DFPT permittivity and Born charges with their ground state (22 atoms, 3×3×3 k-mesh, 3×3×3 k-mesh for the density and further k-points of its own for the field's response): 59 s on 16 vCPUs (Intel Xeon).", "Together these used 5.5 vCPU-hours."]}}